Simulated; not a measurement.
{"formula": "ScCoNiIn", "space_group": "F-43m", "property": "magnetic ground state among collinear orders", "method": {"name": "r²SCAN", "program": "dft", "known_error": "On metals of V to Ni other than oxides and halides in our tests, it told rightly whether a magnet has a net moment or is an antiferromagnet in 82 of 96, made strong magnets' net moments 14% too large on average, and gave moments to 13 of 22 that have no magnetic order. Its competing phases and elements may have used any of our builds. Put on one zero, their energies agreed within 0.13 meV per atom in nine of ten, but about one magnetic run in fifty ended in another state."}, "notes": ["The moments are spins alone, and a site's is that within a sphere whose radius is about 0.4 of its atom's shortest bond.", "r²SCAN puts the magnetic metals Cr, Fe and Co too low in energy beside many of their compounds, so one that has been made can seem unstable, most of all where that element is among its competing phases.", "Plain r²SCAN's moments in the antiferromagnetic metals that we tested were about right where the measured ones are large, but 1 to 2 μB too high where those are about 2 μB or less. Plain r²SCAN also gives moments, small or large, to many metals that have no magnetic order."], "caution": "Some of these results are doubtful; see the notes after them.", "values": {"magnetic_order": "antiferromagnetic", "kind_of_order_is_decided_in_this_method": true, "net_moment_μB_per_formula_unit": 0.0, "site_moments_μB": {"Co": [1.55, -1.55], "Ni": [0.21, -0.21]}, "list_of_orders": [{"order": "the ground state's order (spins opposed in 2/3 of the Co–Co pairs at 4.42 Å and none at 6.25 Å)", "energy_meV_per_magnetic_atom": -36}, {"order": "parallel spins", "energy_meV_per_magnetic_atom": 0}, {"order": "spins opposed in 2/3 of the Co–Co pairs at 4.42 Å and 1/3 at 6.25 Å", "energy_meV_per_magnetic_atom": 33}, {"order": "spins opposed in half of the Co–Co pairs at 4.42 Å and all at 6.25 Å", "energy_meV_per_magnetic_atom": 128}]}, "structure": {"cell": {"a": 6.25}, "sites": [["Sc", "4a", 0, 0, 0], ["Co", "4c", 0.25, 0.25, 0.25], ["Ni", "4d", 0.75, 0.75, 0.75], ["In", "4b", 0.5, 0.5, 0.5]], "relaxed_in": "r²SCAN", "starting_structure": "a calculated one from the Open Quantum Materials Database"}, "ground_state": {"method": "r²SCAN", "program": "dft", "energy_above_hull_meV_per_atom": 23}, "notes_on_the_results": {"notes": ["By their coarse meshes of k-points, the list's energies can be several meV off.", "Spins are opposed in 2/3 of the Co–Co pairs at 4.42 Å and in none at 6.25 Å. The spins form alternating (100) layers, 3.1 Å apart.", "This is the lowest state found from five collinear starts. The list's distances and energies, per Co, are from rougher runs with fewer k-points, on the structure relaxed from parallel spins. With the two compared states relaxed and with the full k-points, this state lies 35 meV per Co below parallel spins. The list leaves out the state without moments, which lies at +398.", "In its magnetic order, a distortion strains the crystal by up to 0.2%, which is averaged out in the structure that is given."]}}